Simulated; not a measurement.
{"material": "amorphous SiO₂/largely crystalline HfO₂ with an oxide layer of 50% Sr and 50% Zr", "family": "dipole layers between amorphous silica and largely crystalline hafnia", "design": {"dopant": "Zr", "codopant": "Sr", "share": 50}, "added_cations_1e14_per_cm2": {"Sr": 3.63, "Zr": 3.63}, "method": "Learned potentials made this structure. NEP89 quenched the two films, and PET-MAD relaxed them, and then, with every mass set to 25 u, melted the middle of the stack at 5000 K, held it at 3200 K for 4.5 ps, cooled it to 1400 K in 9 ps and then to 100 K, and relaxed it. r²SCAN at 500 eV (PAW, Γ point, dipole correction) then relaxed it for up to 12 steps, towards 0.12 eV/Å. Atoms tagged 0 stayed where the potentials put them, and those tagged 2 moved as one body. The undoped stacks' and crystalline oxides' values were calculated beforehand in the DFT code, with the same PAW files. A threshold shift is the vacuum step of a blank, which is the same stack with a layer of HfO₂, less this stack's.", "check_against_measurements": "This method missed its check: for six elements, differences between mean shifts were 0.32 V off, where 0.25 was allowed and predicting no change gives 0.44. That supports a large change's direction, and not its size. The other quantities are unchecked. Measured with Sr alone, in other stacks: the most negative of five caps of unknown dose (Kirsch et al., Applied Physics Letters, 2008), whose shifts were 0.25 to 0.6 V in size (Sivasubramani et al., VLSI Symposium 2007). No measured shift was compared for Zr.", "limits": "There is no silicon channel, gate metal or fixed charge, and the layer was put at the interface by hand. The potentials have no explicit long-range electrostatics. PET-MAD's energies favour large dipoles more than r²SCAN's do, so it probably exaggerates differences between layers. The slab's free faces can set its gap. The melt's height is fixed by an assumed volume for each oxide, which the added thickness mostly repeats.", "note": "This is one small glass. Its step scatters from glass to glass by 0.6 to 1.2 V, depending on the layer, so only the mean of many is a prediction. A state's shares are as the DFT code divides it among the atoms, and another division would give other shares.", "zero_of_the_shifts": "The blank only adds HfO₂ to HfO₂, which should shift nothing, yet its vacuum step lies 0.26 ± 0.05 V from that of the stack with no layer, for an unknown cause. So the zero of these shifts is unsure by about that much, and those from the blank were mostly more negative than the measured ones.", "threshold_shift_of_all_cells_V": {"mean": -0.602, "standard_error": 0.078, "cells": 128, "mean_from_the_stack_with_no_layer": -0.338}, "r2SCAN": {"vacuum_step_hafnia_less_silica_eV": -2.304, "slab_gap_eV": 3.091, "highest_filled_state_shares": {"Si": 0.05, "O": 0.94, "Hf": 0.0, "Sr": 0.01, "Zr": 0.0}, "lowest_empty_state_shares": {"Si": 0.0, "O": 0.4, "Hf": 0.59, "Sr": 0.0, "Zr": 0.01}, "threshold_shift_V": 0.372, "largest_force_left_eV_per_angstrom": 0.058, "dopants": {"Sr": {"effective_coordination_number": 5.81, "oxygen_bond_angstrom": 2.601, "share_of_its_oxygens_on_Si": 0.53, "share_of_its_oxygens_on_Hf": 0.53}, "Zr": {"effective_coordination_number": 5.51, "oxygen_bond_angstrom": 2.092, "share_of_its_oxygens_on_Si": 0.1, "share_of_its_oxygens_on_Hf": 0.8}}, "Si_O_Si_bridges": 44, "oxygens_on_one_Si": 8, "O_O_bonds": 0}, "structure_from_the_learned_potentials": {"cell_angstrom": [10.5, 10.5, 29.0], "elements": "Si O O O O Si Si O O O Si O Si O O Si Si O Si Si O O O O O O O Si O O Si O O O O O O O Si O Si Si O O Si O Si O O O O Si O O O O Si O O O Si O O Si O O Si O O Si Si Si O Hf Hf O O O O O O O O Hf O Hf O O O O O Hf O Hf O Hf O O O O O Hf Hf O O Hf Hf O O O O O Hf Hf O O O O Hf Hf O O O O Hf Hf O O O O Hf Hf O O Hf Hf O Hf Hf O O O Hf O O Sr O O Sr O O Sr O O O Zr O Zr O Zr Sr O O Zr", "tags": "00000101101101110010101010110010110000110110010101101101111000011010010022122212111111222121212112212111221211122211112212211211122222211221221111111111111111111111", "positions_angstrom": [[2.89, 8.423, 5.871], [7.888, 6.806, 6.219], [8.286, 2.009, 7.197], [9.665, 8.575, 5.723], [4.387, 8.602, 5.295], [8.903, 2.784, 11.54], [6.776, 9.222, 8.752], [4.186, 3.554, 9.814], [0.664, 5.903, 12.671], [8.072, 8.752, 7.888], [0.48, 9.599, 12.386], [9.181, 6.167, 11.023], [1.938, 3.24, 6.938], [7.189, 0.135, 9.404], [9.011, 6.492, 13.76], [8.268, 5.304, 9.916], [1.843, 8.073, 8.412], [3.144, 2.26, 6.458], [9.83, 6.749, 12.344], [1.388, 6.0, 6.413], [5.964, 2.026, 10.661], [4.971, 0.527, 5.706], [1.986, 8.97, 12.475], [1.742, 9.541, 5.514], [8.63, 3.729, 10.268], [8.966, 5.626, 8.407], [6.788, 5.55, 10.389], [8.505, 7.223, 15.169], [0.643, 9.047, 7.871], [0.4, 2.81, 6.634], [0.528, 1.328, 10.225], [2.182, 4.626, 6.175], [6.107, 7.701, 12.628], [8.328, 3.353, 12.949], [7.006, 9.18, 5.46], [5.868, 2.868, 6.15], [1.496, 6.551, 7.944], [10.315, 5.756, 6.115], [2.805, 8.077, 11.407], [6.384, 8.209, 9.918], [8.16, 8.385, 6.294], [6.926, 0.75, 10.862], [8.282, 1.264, 11.512], [10.125, 0.452, 6.243], [8.85, 5.644, 6.784], [2.124, 1.727, 10.225], [0.329, 9.528, 6.333], [2.006, 8.069, 9.998], [4.987, 1.571, 8.209], [10.469, 2.429, 11.3], [3.075, 6.577, 11.987], [9.874, 1.693, 7.215], [0.368, 10.407, 10.979], [4.195, 8.804, 11.142], [2.157, 7.042, 5.435], [6.34, 10.068, 11.8], [5.77, 8.575, 11.364], [2.169, 4.229, 11.22], [9.969, 8.339, 12.221], [5.635, 9.435, 7.625], [4.702, 1.822, 6.617], [6.578, 3.609, 8.511], [3.113, 8.473, 7.488], [2.155, 5.299, 12.443], [0.191, 10.353, 13.774], [1.97, 3.516, 8.523], [2.606, 3.276, 9.982], [10.328, 1.296, 8.7], [8.047, 4.34, 6.32], [5.454, 2.72, 9.289], [7.188, 3.207, 7.042], [5.518, 9.542, 6.012], [3.553, 2.146, 21.877], [0.052, 0.676, 23.27], [10.164, 10.405, 15.72], [7.049, 2.146, 21.881], [5.298, 4.633, 23.647], [5.304, 7.074, 23.698], [5.361, 6.061, 19.878], [5.305, 9.883, 23.643], [5.918, 1.206, 14.04], [9.305, 6.634, 16.448], [8.752, 5.983, 19.784], [3.474, 10.263, 19.494], [8.794, 0.771, 19.882], [10.493, 4.732, 19.565], [0.05, 4.674, 21.69], [0.047, 7.397, 21.884], [0.058, 9.925, 21.686], [5.236, 0.781, 19.633], [1.805, 9.88, 23.641], [6.353, 4.987, 16.343], [3.55, 4.674, 21.691], [3.72, 4.786, 19.566], [0.051, 2.148, 21.884], [7.04, 4.921, 19.631], [10.368, 3.484, 17.931], [3.551, 7.395, 21.887], [8.799, 4.633, 23.645], [8.751, 1.234, 15.47], [7.055, 7.393, 21.878], [1.568, 2.035, 17.581], [8.82, 7.402, 18.337], [8.784, 8.836, 15.185], [1.805, 1.822, 23.693], [3.554, 0.676, 23.268], [5.419, 2.314, 18.147], [8.797, 7.078, 23.705], [8.905, 8.728, 19.961], [1.88, 6.658, 16.173], [7.013, 6.227, 17.976], [3.557, 9.92, 21.686], [7.051, 5.927, 23.274], [8.799, 3.263, 22.172], [5.337, 3.452, 20.007], [3.562, 8.972, 17.95], [4.72, 6.623, 16.623], [6.95, 6.841, 15.24], [7.05, 0.678, 23.272], [8.8, 8.513, 22.169], [7.042, 8.698, 18.118], [1.798, 4.63, 23.646], [8.805, 9.886, 23.638], [5.881, 2.668, 16.174], [8.72, 2.183, 18.435], [1.8, 8.511, 22.169], [3.107, 6.497, 18.837], [1.72, 8.848, 19.937], [1.47, 0.892, 15.963], [5.299, 1.826, 23.7], [5.3, 3.265, 22.172], [5.304, 8.511, 22.171], [1.795, 7.072, 23.699], [7.052, 9.923, 21.689], [0.046, 5.926, 23.275], [6.982, 10.136, 19.552], [1.862, 3.869, 19.876], [1.802, 3.264, 22.17], [3.548, 5.925, 23.277], [0.349, 6.451, 18.65], [8.799, 1.826, 23.699], [7.052, 4.671, 21.69], [0.022, 10.11, 19.491], [8.817, 3.468, 20.061], [2.179, 3.626, 16.404], [6.556, 5.414, 12.751], [10.184, 0.915, 17.748], [2.513, 4.691, 13.896], [10.491, 4.756, 15.431], [4.492, 4.275, 17.701], [5.241, 8.817, 20.042], [3.782, 2.027, 14.968], [7.09, 1.043, 18.011], [5.017, 4.684, 14.822], [7.2, 3.655, 18.072], [1.804, 7.698, 17.893], [7.94, 4.236, 15.425], [7.349, 2.383, 14.673], [10.49, 8.919, 17.698], [3.337, 5.262, 15.859], [6.52, 9.37, 14.312], [1.696, 0.871, 19.382], [3.583, 1.507, 17.752], [5.228, 7.494, 18.378]]}, "structure_after_r2SCAN": {"cell_angstrom": [10.5, 10.5, 29.0], "elements": "Si O O O O Si Si O O O Si O Si O O Si Si O Si Si O O O O O O O Si O O Si O O O O O O O Si O Si Si O O Si O Si O O O O Si O O O O Si O O O Si O O Si O O Si O O Si Si Si O Hf Hf O O O O O O O O Hf O Hf O O O O O Hf O Hf O Hf O O O O O Hf Hf O O Hf Hf O O O O O Hf Hf O O O O Hf Hf O O O O Hf Hf O O O O Hf Hf O O Hf Hf O Hf Hf O O O Hf O O Sr O O Sr O O Sr O O O Zr O Zr O Zr Sr O O Zr", "tags": "00000101101101110010101010110010110000110110010101101101111000011010010022122212111111222121212112212111221211122211112212211211122222211221221111111111111111111111", "positions_angstrom": [[2.89, 8.423, 5.871], [7.888, 6.806, 6.219], [8.286, 2.009, 7.197], [9.665, 8.575, 5.723], [4.387, 8.602, 5.295], [9.002, 2.769, 11.425], [6.776, 9.222, 8.752], [4.226, 3.575, 9.799], [0.805, 6.022, 12.552], [8.072, 8.752, 7.888], [0.557, 9.608, 12.266], [9.266, 6.108, 10.95], [1.938, 3.24, 6.938], [7.181, 0.144, 9.387], [9.137, 6.583, 13.593], [8.309, 5.266, 9.876], [1.843, 8.073, 8.412], [3.144, 2.26, 6.458], [9.946, 6.804, 12.185], [1.388, 6.0, 6.413], [5.988, 2.033, 10.668], [4.971, 0.527, 5.706], [2.025, 8.908, 12.462], [1.742, 9.541, 5.514], [8.697, 3.685, 10.148], [8.966, 5.626, 8.407], [6.845, 5.525, 10.369], [8.663, 7.374, 14.964], [0.643, 9.047, 7.871], [0.4, 2.81, 6.634], [0.624, 1.33, 10.156], [2.182, 4.626, 6.175], [5.994, 7.751, 12.622], [8.5, 3.398, 12.824], [7.006, 9.18, 5.46], [5.868, 2.868, 6.15], [1.496, 6.551, 7.944], [10.315, 5.756, 6.115], [2.873, 8.101, 11.349], [6.406, 8.21, 9.93], [8.16, 8.385, 6.294], [6.966, 0.76, 10.849], [8.352, 1.267, 11.443], [10.125, 0.452, 6.243], [8.85, 5.644, 6.784], [2.225, 1.726, 10.19], [0.329, 9.528, 6.333], [2.007, 8.054, 9.992], [4.987, 1.571, 8.209], [10.569, 2.418, 11.241], [3.232, 6.6, 11.871], [9.874, 1.693, 7.215], [0.518, 10.394, 10.86], [4.2, 8.93, 11.053], [2.157, 7.042, 5.435], [6.381, 10.091, 11.794], [5.76, 8.635, 11.346], [2.191, 4.262, 11.141], [10.018, 8.388, 12.019], [5.635, 9.435, 7.625], [4.702, 1.822, 6.617], [6.578, 3.609, 8.511], [3.113, 8.473, 7.488], [2.268, 5.361, 12.316], [0.252, 10.43, 13.603], [1.97, 3.516, 8.523], [2.655, 3.284, 9.942], [10.328, 1.296, 8.7], [8.047, 4.34, 6.32], [5.475, 2.709, 9.284], [7.188, 3.207, 7.042], [5.518, 9.542, 6.012], [3.747, 2.303, 21.544], [0.246, 0.833, 22.937], [10.337, 10.529, 15.555], [7.242, 2.302, 21.549], [5.491, 4.79, 23.314], [5.497, 7.231, 23.365], [5.53, 6.201, 19.586], [5.498, 10.04, 23.31], [6.13, 1.238, 13.913], [9.502, 6.752, 16.198], [8.94, 6.118, 19.477], [3.677, 10.434, 19.166], [8.962, 0.924, 19.548], [10.675, 4.877, 19.224], [0.243, 4.831, 21.357], [0.241, 7.554, 21.552], [0.252, 10.082, 21.353], [5.445, 0.935, 19.35], [1.999, 10.037, 23.308], [6.492, 5.113, 16.086], [3.744, 4.831, 21.358], [3.897, 4.938, 19.25], [0.244, 2.305, 21.551], [7.222, 5.058, 19.315], [10.528, 3.649, 17.587], [3.745, 7.552, 21.554], [8.992, 4.79, 23.313], [9.014, 1.497, 15.468], [7.249, 7.55, 21.546], [1.778, 2.175, 17.309], [9.003, 7.538, 18.05], [8.865, 8.99, 15.005], [1.999, 1.978, 23.36], [3.747, 0.832, 22.935], [5.596, 2.449, 17.854], [8.99, 7.235, 23.372], [9.094, 8.883, 19.644], [2.043, 6.855, 15.862], [7.183, 6.372, 17.701], [3.751, 10.077, 21.354], [7.245, 6.084, 22.941], [8.993, 3.42, 21.839], [5.52, 3.6, 19.689], [3.763, 9.126, 17.628], [4.894, 6.81, 16.325], [7.118, 6.96, 15.05], [7.244, 0.835, 22.94], [8.994, 8.67, 21.837], [7.222, 8.845, 17.789], [1.992, 4.787, 23.313], [8.998, 10.043, 23.305], [6.013, 2.837, 15.89], [8.905, 2.317, 18.071], [1.994, 8.668, 21.837], [3.286, 6.624, 18.484], [1.918, 8.993, 19.608], [1.651, 1.034, 15.698], [5.492, 1.983, 23.367], [5.494, 3.422, 21.839], [5.498, 8.668, 21.838], [1.988, 7.229, 23.366], [7.245, 10.08, 21.356], [0.24, 6.083, 22.942], [7.175, 10.285, 19.222], [2.043, 4.008, 19.551], [1.995, 3.42, 21.837], [3.742, 6.082, 22.944], [0.542, 6.626, 18.376], [8.992, 1.983, 23.366], [7.246, 4.828, 21.358], [0.222, 10.272, 19.202], [9.006, 3.607, 19.72], [2.376, 3.784, 16.212], [6.741, 5.535, 12.699], [10.44, 1.066, 17.54], [2.611, 4.713, 13.748], [10.605, 4.812, 15.122], [4.685, 4.442, 17.408], [5.436, 8.972, 19.722], [3.976, 2.323, 14.556], [7.252, 1.178, 17.681], [5.119, 4.837, 14.57], [7.371, 3.792, 17.761], [1.987, 7.87, 17.584], [8.05, 4.363, 15.15], [7.55, 2.436, 14.5], [10.671, 9.091, 17.367], [3.475, 5.434, 15.648], [6.381, 9.335, 14.391], [1.902, 1.024, 19.14], [3.771, 1.615, 17.513], [5.409, 7.629, 18.091]]}, "run_times": ["melt and quench of 2 cells with the learned potential PET-MAD, 64 runs (164 atoms): 3,184 to 4,962 s each on 4 vCPUs (AMD EPYC, Intel Xeon).", "r²SCAN relaxation, 128 runs (164 atoms): 120 to 1,260 s each on 16 vCPUs (AMD EPYC, Intel Xeon).", "HSE06 single point, 4 runs (164 atoms): 461 to 1,024 s each on 16 vCPUs (AMD EPYC, Intel Xeon)."]}